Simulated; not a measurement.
{"formula": "K2BaSbH", "space_group": "P4/mmm", "property": "effective masses", "method": {"name": "r²SCAN+rVV10 without spin–orbit coupling or phonons, as the bare bands' conductivity masses, averaged over each edge's carriers at 300 K", "program": "The DFT code and BoltzTraP2 26.3.1", "known_error": "In our tests against HSE06 with spin–orbit coupling, r²SCAN's mean masses were 8% off for the electrons of 12 semiconductors and 13% off for the holes of nine, which were mostly too light."}, "notes": ["A carrier's mass is the harmonic mean over directions.", "The distance to the next band is the least at one k-point, among the states within 0.1 eV of the edge.", "Spin–orbit coupling on its heavy atoms can change the masses markedly.", "Spin–orbit coupling splits a degenerate valence top, and can make the holes' density-of-states mass lighter.", "The remaining notes are on the crystal's structure and ground state.", "Without spin–orbit coupling, a narrow gap in r²SCAN+rVV10 of a compound of Sb, Te, Hg or Tl can be too wide as well as too narrow.", "With spin–orbit coupling a gap in r²SCAN+rVV10 is usually too narrow, so it needn't be nearer the real one than the gap without."], "structure": {"cell": {"a": 5.197, "c": 5.674}, "sites": [["K", "2e", 0, 0.5, 0.5], ["Ba", "1a", 0, 0, 0], ["Sb", "1c", 0.5, 0.5, 0], ["H", "1b", 0, 0, 0.5]], "relaxed_in": "r²SCAN+rVV10", "starting_structure": "a calculated one from the Alexandria database"}, "values": {"electron_mass_mₑ": 0.43, "electron_masses_by_direction_mₑ": {"in the ab plane": 0.45, "along c": 0.41}, "electron_density_of_states_mass_mₑ": 0.71, "effective_density_of_conduction_states_at_300_K_per_cm3": 1.5e+19, "conduction_bottom_at": "A", "distance_to_the_next_conduction_band_eV": 0.0, "hole_mass_mₑ": 0.36, "hole_masses_by_direction_mₑ": {"in the ab plane": 0.25, "along c": 3.9}, "hole_density_of_states_mass_mₑ": 0.92, "effective_density_of_valence_states_at_300_K_per_cm3": 2.2e+19, "valence_top_at": "Γ", "distance_to_the_next_valence_band_eV": 0.0}, "ground_state": {"method": "r²SCAN+rVV10", "program": "dft", "energy_above_hull_meV_per_atom": 12, "magnetic_order": "none"}, "notes_on_the_results": {"notes": ["Two bands meet at the conduction bottom, to within 5 meV.", "Two bands meet at the valence top, to within 5 meV."]}, "run_times": {"this_property": ["r²SCAN+rVV10 single point with band energies, 4 runs (5 atoms, 150 k-points): from 10 s (bands at 1 k-point) to 28 s (bands at 172 k-points) on 4 vCPUs (Intel Xeon), summing to 68 s.", "r²SCAN+rVV10 single point with band energies, 3 runs (5 atoms, 150 k-points): from 6 s (bands at 320 k-points) to 11 s (bands at 245 k-points) on 16 vCPUs (Intel Xeon), summing to 25 s.", "BoltzTraP2, band interpolation and Boltzmann transport (5 atoms, 5 bands, 556 irreducible k-points): 16 s on 4 vCPUs (AMD EPYC).", "Together these used 12 vCPU-minutes."]}}